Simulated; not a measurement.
{"step": "Rh(CH3CH(CH2)CH3)F5* + H* → RhF5* + CH3CH(CH3)CH3*", "abbreviations": {"CH3CH(CH2)CH3": "isobutyl, C4H9"}, "face": "RhAl(110)", "about": "Part of a network of reactions for the thermal atomic layer deposition of RhAl on itself. The slab was cut from the crystal at rev-vdW-DF2's lattice (a = 2.990 Å), and is 6.4 Å thick, with its lowest 50% of atoms held and Al and Rh outermost. In rev-vdW-DF2 it had the lowest surface energy of 8 endings of 5 low-index faces that aren't polar, each in its smallest cell, at chemical potentials midway between those of the film's equilibria with its two neighbouring solids. In rev-vdW-DF2's tests of this slab with Cl, CO and an adatom, a finer k-mesh than the energies' moved an energy of adsorption by up to 0.04 eV (2.3%), a wider cell (where the site was the same) by 0.009 eV (0.5%), and more held layers by 0.06 eV (3.7%), where the percentages are of those energies' mean size.", "method": "Plane-wave PAW DFT in our DFT code. rev-vdW-DF2 made the structures and vibrations, from starts that learned potentials proposed, and r²SCAN+rVV10, optB88-vdW and RPBE are single points on those structures. optB88-vdW is close kin to rev-vdW-DF2, so their agreement shows little, and RPBE has no dispersion, so it binds large fragments too weakly. A star marks what is adsorbed. Each fragment is alone in its cell on a clean face, where a film that grows is crowded and rough. Energies are electronic, with no zero-point energy unless they say so. The slab is Al56Rh56, with its lowest 56 atoms held, in a cell of 1.77 nm² by 27.5 Å, with a dipole correction. Its k-mesh is 2×2 shifted for structures and 2×2 shifted for energies, which are extrapolated from a Gaussian smearing of 0.2 eV. Each energy had a search for lower electronic states. rev-vdW-DF2's also tested for a magnet, and the other methods have spin only where it found one. Wavenumbers are with the slab held still, so by the reduced mass the stretch of a bond to one of its atoms is too low, by up to about half where that atom is much the lighter. Reactants and products are each at their lowest found, and apart, from runs that aren't among those timed here. Atoms count as bonded within 1.22 times the sum of their covalent radii plus 0.1 Å, and hollows of different stacking aren't told apart.", "search": "The learned potential PET-MAD began 36 scans and 80 guesses with the bonds half made, and refined the lowest. Another learned potential climbed from 32 copies of the lowest tops. DFT tried 3 of the lowest paths, and a lower one may exist. Moves between sites and conformers are taken to be faster than the step. One calculator jumped between all these structures, which is the likely cause of any warning on its trajectory's energy.", "known_errors": ["Against 15 barriers of small molecules on Ru, Rh, Ir and NiAl, derived from measurements (three are those of functionals that match molecular beams, one of them RPBE), the mean absolute error was 0.41 eV (46% of the mean size) in rev-vdW-DF2, 0.50 (55%) in r²SCAN+rVV10, 0.35 (39%) in optB88-vdW and 0.16 (18%) in RPBE. On average rev-vdW-DF2 put the 7 from the gas 0.56 eV (77%) too low, the 5 splittings on the surface 0.29 eV (31%) too low and the 3 recombinations 0.28 eV (22%) too high. In rev-vdW-DF2, 29 differences between them of over 0.2 eV (0.87 on average) were 58% off, and 86% had the right sign. So rev-vdW-DF2 missed our pass mark (0.2 eV and 25%, with differences under 50% off and 85% right in sign). RPBE met it. Trends between faces are barely tested. No measured case had a halogen, a precursor or a large ligand, or was on Mo or a silicide.", "In all 26 whole reactions that were checked against tabulated enthalpies (of metal halides, carbonyls and RuO₄), all four methods put the way from the gaseous precursor to the film too far uphill, by a mean 1.6 to 1.9 eV a molecule (47% to 57% of the mean size). Their spread doesn't show this error, and how it's shared among the steps is unknown.", "A random 162 steps were searched again on PET-MAD alone, about three times as hard and from another seed. In rev-vdW-DF2 its top was over 0.1 eV lower (about 14% of a typical barrier) in 24, and that much higher in 11. Only 10 of the lower ones were converged saddles that lead to the products, and those were at most 0.5 eV lower.", "As a test of the program alone, VASP made r²SCAN+rVV10 single points on the same structures for 1099 steps of smaller fragments without spin. Its barriers differed from our DFT code's by a mean 0.004 eV (0.6% of their mean size), and by at most 0.03."], "outcome": "On the lowest proposed path DFT couldn't converge this step's saddle, so the barrier is only an estimate, which may be too high or too low. The top is no stationary point: DFT relaxed it with its reacting coordinates held where PET-MAD's path was highest, and with springs on any other bond within the adsorbate that was about to part. Its distances from the slab were held too, as a first relaxation slid away from that point or was otherwise unsound. ", "in_rev-vdW-DF2": {"apart": {"H*": "H to 1 Al and 2 Rh", "RhF5*": "Rh to 1 Rh; F to 1 Al (×4)", "CH3CH(CH3)CH3*": "no bond to the slab"}, "at_the_top": {"bonds_to_the_slab_Å": {"Rh1–Al(s)": [2.51], "Rh1–Rh(s)": [2.67, 2.93], "F15–Al(s)": [1.78], "F16–Al(s)": [1.78], "F17–Al(s)": [1.78], "F19–Rh(s)": [2.12], "H20–Rh(s)": [1.79, 1.9], "H20–Al(s)": [1.98]}, "own_bonds_Å": {"C2–C5": 1.46, "C5–C7": 1.53, "C5–C11": 1.53, "Rh1–F15": 2.29, "Rh1–F16": 2.27, "Rh1–F17": 2.28, "Rh1–F18": 1.94, "Rh1–F19": 2.03}, "bader_charge_e": -2.82, "bader_charges_e": {"Rh1": 0.84, "C2": -0.05, "C5": 0.06, "C7": 0.02, "C11": 0.02, "F15": -0.8, "F16": -0.83, "F17": -0.84, "F18": -0.59, "F19": -0.59}, "work_function_eV": {"clean": 5.02, "with_it": 5.27}, "d_band_centre_of_the_bonded_atoms_when_clean_eV": -1.62, "moment_of_the_cell_μB": 1.73, "largest_move_of_a_slab_atom_Å": 0.36, "wavenumbers_cm-1": "96i 38i 37 50 54 70 79 90 107 116 132 147 150 169 186 205 218 219 234 251 317 318 340 381 387 407 420 424 447 508 570 725 770 800 880 943 949 964 993 1140 1165 1213 1227 1265 1352 1367 1417 1430 1452 1454 1469 2693 2951 2953 3014 3017 3031 3042 3046 3151", "structure_Å": "Rh1 0.00 0.00 2.02; C2 -3.05 -0.36 3.30; H3 -3.43 -1.22 2.75; H4 -3.15 0.63 2.84; C5 -2.74 -0.48 4.72; H6 -3.78 -0.44 5.16; C7 -2.17 -1.85 5.11; H8 -1.14 -1.93 4.73; H9 -2.14 -1.95 6.20; H10 -2.77 -2.66 4.70; C11 -1.98 0.72 5.28; H12 -1.97 0.69 6.38; H13 -0.94 0.69 4.93; H14 -2.44 1.67 4.97; F15 1.84 -1.24 1.49; F16 -0.93 -2.07 1.92; F17 -1.36 1.83 1.97; F18 0.45 -0.48 3.84; F19 1.27 1.59 1.99; H20 -2.97 -0.57 0.88; Al(s) 1.04 -0.93 -0.07; Rh(s) 1.04 1.72 -0.11; Rh(s) -1.51 0.01 -0.19; Al(s) -1.37 -2.64 0.29; Al(s) -1.46 2.58 0.35; Al(s) -3.93 0.87 -0.06; Rh(s) -3.80 -1.76 -0.16"}}, "notes": ["Rh(CH3CH(CH2)CH3)F5* has no energy, as it relaxed to Rh(CH3CH(CH2)CH3)F3* + 2 F*.", "Whatever has over nine atoms other than H is in a wider cell than the rest. Each energy is taken against its own cell's clean slab."], "run_times": ["a search for a fragment's poses with the learned potential PET-MAD (131 atoms): 1,207 s on 16 vCPUs (AMD EPYC).", "a search for a step's saddles with the learned potential PET-MAD (132 atoms): 4,266 s on 16 vCPUs (AMD EPYC).", "rev-vdW-DF2 search for a saddle and its ends in our DFT code, with the learned potential PET-MAD choosing the steps (132 atoms): 7,057 s on 16 vCPUs (AMD EPYC).", "rev-vdW-DF2 relaxation of a slab in our DFT code (112 atoms): 67 s on 16 vCPUs (AMD EPYC).", "rev-vdW-DF2 single point on a slab in our DFT code, with a search for lower electronic states, 3 runs (112 to 132 atoms): 45 to 396 s each on 16 vCPUs (AMD EPYC).", "r²SCAN+rVV10 single point on a slab in our DFT code, with a search for lower electronic states, 2 runs (112 to 132 atoms): 139 to 484 s each on 16 vCPUs (AMD EPYC).", "optB88-vdW single point on a slab in our DFT code, with a search for lower electronic states, 2 runs (112 to 132 atoms): 38 to 257 s each on 16 vCPUs (AMD EPYC).", "RPBE single point on a slab in our DFT code, with a search for lower electronic states, 2 runs (112 to 132 atoms): 48 to 203 s each on 16 vCPUs (AMD EPYC).", "searches for saddles and their ends with a learned potential, and not DFT (132 atoms): 67 s on one shared H100.", "rev-vdW-DF2 relaxation of a held top in our DFT code, with the learned potential PET-MAD choosing the steps (132 atoms): 257 s on 16 vCPUs (AMD EPYC).", "rev-vdW-DF2 force constants of an adsorbate by finite differences in our DFT code, 4 runs (132 atoms): 2,086 to 2,634 s each on 16 vCPUs (Intel Xeon)."]}